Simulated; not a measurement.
{"title": "Selective deposition: the packing of a layer of benzotriazole on methylated amorphous SiO₂ (a model of SiOCH), with 2.8 Si–CH₃ and 1.4 OH per nm²", "series": [{"series": "Selective deposition: a layer of benzotriazole on each surface", "what_changes": "the surface"}, {"series": "Selective deposition: a layer of each inhibitor on methylated amorphous SiO₂ (a model of SiOCH), with 2.8 Si–CH₃ and 1.4 OH per nm²", "what_changes": "the inhibitor"}], "layer": "a layer of C₆H₄N₃ from benzotriazole, held by N–Si bonds, in place of some of the face's OH", "equation": "benzotriazole + OH* → C₆H₄N₃* + H₂O", "notation": "A star marks what is bound to the surface.", "method": {"slab": "The slab was cut from a glass that the learned potential PET-MAD-S 1.6 quenched from the melt, and that r²SCAN+rVV10 relaxed to zero stress. Its lower part is held, and the cut bonds there are capped with H or OH. That potential chose which silanols to condense, and CH₃ then took the place of four of the six OH that were left. One OH lies in the open, and the other is sheltered, on a Si that also bears a CH₃. r²SCAN+rVV10 relaxed that, and found none of a learned potential's annealed forms lower. For this record DFT relaxed all but the 34 held atoms of the slab's 109 (Si₂₉C₄H₂₀O₅₆), in a periodic cell of 12.05 by 12.04 Å at 91° (1.45 nm²) that is 30 Å high.", "dft": "Plane-wave PAW DFT, with a cutoff of 540 eV (around which the plane waves fade out), the Γ point alone, Gaussian smearing of 0.01 eV and a dipole correction. Each gas is one molecule in a box, at the same cutoff. Structures were converged on r²SCAN+rVV10's own forces, nearly always to 0.04 eV/Å, and to 0.1 unless a doubt says otherwise, by our optimiser, in which a learned potential only chooses the next point. Each energy is then a single point with a search for lower electronic states, magnetic ones included. The values in HSE06-D3(BJ), optB88-vdW, rev-vdW-DF2 and ωB97M-V are such single points on r²SCAN+rVV10's structures, and not those methods' own minima or saddles.", "form": "Its form is the product of a first reaction on the clean face: condensation of its N–H with the face's O–H group.", "search": "Molecules were added one at a time, from 189 starts in all, which the potential PET-MAD (PET-MAD-S 1.6, learned from r²SCAN without spin), with D3(BJ) added, relaxed and ranked. In that search each took the lowest site that was left, and the earlier ones kept theirs, though DFT may have preferred other sites at each coverage. The best were also annealed from 450 K with a second learned potential. At each listed coverage DFT took a few steps from the best few of each search, and relaxed the lowest. A lower packing may exist.", "lower_forms": "In r²SCAN+rVV10, a start from the face's shape under a tert-butyl inhibitor found the cell with 2 molecules 0.56 eV lower. DFT relaxed each such form, in which molecules or protons have moved, and perhaps some of the face's own atoms and bonds. The energies below are the lowest forms', but the structures, their other properties and the run times are the first search's."}, "known_errors": ["This method's transition states missed our check against measurements: r²SCAN+rVV10 put 18 of 19, mostly of small molecules on silicon and metals, lower against the gas than experiments do, and was off by 0.38 eV on average (76% of their mean size, or 3.7 decades in a rate at 250 °C), and rev-vdW-DF2 by 0.30 eV (59%). A second check judged r²SCAN+rVV10's mean errors by pass marks that we fixed beforehand. Its measurements are mostly of small molecules, and its desorptions mostly of weakly bound ones, near 200 K. The 55 free-energy barriers to desorption from metals were 22% off, mostly too high, which passes, but is no better than guessing one value for all (rev-vdW-DF2 was 30% off, mostly too low, and misses). Without Au and Ag r²SCAN+rVV10's error is 32%, which would miss. The 31 on bare oxides and graphite were 18% off, which passes (rev-vdW-DF2 was 29% off, and misses). The 20 prefactors of desorption were 1.5 decades off, mostly too high, which only just passes, but is no better than guessing one value for all. The 16 free-energy barriers to a first reaction on metals were 26% off, mostly too low, which misses (rev-vdW-DF2 was 26% off, mostly too low, and misses). The 14 free-energy barriers to a layer's decomposition on metals were 51% off, mostly too high, which misses, and is no better than guessing one value for all (rev-vdW-DF2 was 50% off, and misses). The worst was four times too high, in a perfect layer that left its fragments no free site, and 3 more layers gave no value. The 10 chances that a precursor reacts at a collision were 4.2 decades off, too high in 8, which misses, and is no better than guessing one value for all (rev-vdW-DF2 was 4.0 decades off, too high in 8, and misses). About half of those references are our estimates from the dose that saturates a face, whereas the calculation is for its best site. The 12 chances that H₂ or CH₄ reacts at a collision with a metal were 1.6 decades off, too high in 12, which passes (rev-vdW-DF2 was 1.0 decades off, too high in 10, and passes). The 43 full layers' densities were 27% off, which misses. On metals the outcome was right for 42 of 43 molecules that react on heating, and 18 of 27 that leave whole, which misses. Another 5 of its slowest cases hadn't ended. No rate was checked for a precursor of Mo, Ru or Hf, on a native oxide, or for any precursor on a layer.", "Of 30 random early layers that were searched again, twice as hard and from another seed, 28 (nine on conductors) were compared in r²SCAN+rVV10, as the other two had since been given another form. The full layer's count changed in 10 (36%), by one molecule in seven and by two in three, so its density is rough. At the same coverage the mean energy of adding moved by 0.05 eV on average (4% of its mean size), either way. The first molecule's moved by over 0.1 eV in five, and by 0.69 eV (32%) at most.", "This is one patch of 1.5 nm² of one glass, whose sites differ from each other and from other patches'. It has strained small rings, and hollows about 5 Å deep. Its methyls are all on top, where a real low-k film also has them inside, and often pores.", "Every molecule takes one form, that of the first on the clean face, and counts only if it lies about as close to the face as that. Later reactions, such as further bonds to the face or cross-links, are left out, as are the barriers to adding each molecule. The cell holds a whole number of molecules, so the density comes in steps of 0.69 per nm². A real layer has disorder and gaps that so small a cell can't show.", "Energies are electronic ones, extrapolated to no smearing, with no zero-point, thermal or entropy terms and no spin–orbit coupling. They hold for this slab and coverage, and the slab's size wasn't varied for this case.", "These are calculated steps on ideal slabs, and no forecast of whether or where a film grows, even where the methods agree. A rule that we built on such steps called 22 of 50 published cases of selective deposition rightly (44%), where always saying “no selectivity” gets 25.", "The SiOCH slab may not be in its lowest form. "], "doubts": ["Some of these results are doubtful; see the notes after them."], "coverages": {"about": "An energy of adding is the equation's, for each molecule that was added since the row before, and is negative where that is favourable. Heights are those of each molecule's top atom above the clean face's four highest heavy atoms. The hidden share and the widest opening (a circle's diameter) are of the molecules' van der Waals spheres, seen from straight above. The spacing is the mean distance to the nearest molecule's foot. Charges are Bader's, for each molecule's largest fragment. All but the energies are r²SCAN+rVV10's.", "in_order": [{"molecules": 0, "per_nm2": 0.0, "protons_on_the_face": {"O–H": 2}, "dipole_e_Å": -0.13, "levels_from_the_vacuum_eV": {"highest_filled": -7.73, "lowest_empty": -1.43}}, {"molecules": 1, "per_nm2": 0.7, "is": "the full layer", "energy_of_adding_eV": {"r²SCAN+rVV10": 0.33, "rev-vdW-DF2": 0.31, "optB88-vdW": 0.18, "HSE06-D3(BJ)": 0.25, "ωB97M-V": 0.31}, "bonds_to_the_face": {"N–Si": {"for_each_molecule": 1.0, "mean_Å": 1.77}}, "heights_Å": [3.7], "spacing_Å": 12.0, "hidden_share": 0.22, "widest_opening_Å": 10.3, "charge_e": -0.83, "protons_on_the_face": {"O–H": 1}, "dipole_e_Å": -0.08, "levels_from_the_vacuum_eV": {"highest_filled": -5.94, "lowest_empty": -2.41}}, {"molecules": 2, "per_nm2": 1.4, "is": "one more than the full layer", "bonds_to_the_face": {"N–Si": {"for_each_molecule": 1.0, "mean_Å": 1.81}}, "heights_Å": [2.9, 5.0], "spacing_Å": 5.0, "hidden_share": 0.39, "widest_opening_Å": 6.1, "charge_e": -0.83, "dipole_e_Å": 0.18, "levels_from_the_vacuum_eV": {"highest_filled": -5.71, "lowest_empty": -2.47}}]}, "full_layer": {"criterion": "By our own criterion the layer is full once further molecules would each gain over 0.5 eV less than the first, on average. That is the least limit that we use.", "molecules": 1, "per_nm2": 0.7, "count_by_each_method_among_the_listed_coverages": {"r²SCAN+rVV10": 1, "rev-vdW-DF2": 1, "optB88-vdW": 1, "HSE06-D3(BJ)": 1, "ωB97M-V": 1}}, "values": [{"quantity": "the energy of adding the first molecule", "eV": {"r²SCAN+rVV10": 0.33, "rev-vdW-DF2": 0.31, "optB88-vdW": 0.18, "HSE06-D3(BJ)": 0.25, "ωB97M-V": 0.31}, "agreement": "The slab's 5 methods with dispersion agree on the sign, and span 0.15 eV, or 45% of r²SCAN+rVV10's value."}], "structure": {"about": "The full layer as r²SCAN+rVV10 relaxed it, in Å, without the hydrogens on carbon. The vacuum lies along +z.", "cell_in_the_plane": [[12.05, 0.0], [-0.18, 12.04]], "molecules": ["C 14.19 2.32 18.84; C 15.09 1.53 18.07; C 14.69 0.82 16.97; C 13.33 0.92 16.63; N 12.64 0.37 15.61; N 11.40 0.83 15.79; N 11.20 1.64 16.83; C 12.42 1.71 17.40; C 12.86 2.42 18.53"], "atoms_of_the_face_that_they_are_bonded_to": "Si 10.29 0.67 14.43"}, "notes_on_the_results": {"doubts": ["By r²SCAN+rVV10 this form wouldn't be taken up in 100 s at 100 Pa and then stay for a second, between 100 and 300 °C, so the layer may not form.", "The layer that we call full hides 22% of the face, not counting the face's own groups, and has an opening 10.3 Å wide. Molecules in another form might fill that.", "At 200 °C, with the inhibitor at 100 Pa and what it gives off at 0.1 Pa, this layer's free energy is about 0.2 eV a cell above that of the clean face, by r²SCAN+rVV10 and a lone molecule's thermal terms. So it would fill only with more of the inhibitor, or less of that gas."]}, "run_times": ["search for a layer's packing with the learned potential PET-MAD and D3(BJ), 3 runs (122 to 148 atoms): 1 to 555 s each on 32 vCPUs (AMD EPYC).", "r²SCAN+rVV10 relaxation, with the learned potential PET-MAD choosing the steps, 2 runs (109 atoms): 17 to 88 s each on 16 vCPUs (AMD EPYC, Intel Xeon).", "r²SCAN+rVV10 single point, with a search for lower electronic states, 4 runs (109 to 131 atoms): 57 to 120 s each on 16 vCPUs (AMD EPYC, Intel Xeon).", "anneals by molecular dynamics, and relaxations with a learned potential, and not DFT, 2 runs (120 to 131 atoms): 160 to 167 s each on one shared H100.", "r²SCAN+rVV10 start of a relaxation, with the learned potential PET-MAD choosing the steps, 9 runs (120 to 131 atoms): 51 to 181 s each on 16 vCPUs (AMD EPYC).", "r²SCAN+rVV10 relaxation of a molecule in the DFT code, with the learned potential PET-MAD choosing the steps, 2 runs (3 to 14 atoms): 26 to 27 s each on 8 vCPUs (AMD EPYC, Intel Xeon).", "r²SCAN+rVV10 single point of a molecule in the DFT code, with a search for lower electronic states, 2 runs (3 to 14 atoms): 24 to 54 s each on 8 vCPUs (AMD EPYC).", "rev-vdW-DF2 single point, with a search for lower electronic states, 4 runs (109 to 131 atoms): 33 to 76 s each on 16 vCPUs (AMD EPYC).", "optB88-vdW single point, with a search for lower electronic states, 4 runs (109 to 131 atoms): 42 to 73 s each on 16 vCPUs (AMD EPYC).", "HSE06-D3(BJ) single point, with a search for lower electronic states, 4 runs (109 to 131 atoms): 12 to 25 s each on one H200.", "ωB97M-V single point, with a search for lower electronic states, 4 runs (109 to 131 atoms): 24 to 40 s each on one H200.", "rev-vdW-DF2 single point of a molecule in the DFT code, with a search for lower electronic states, 2 runs (3 to 14 atoms): 25 to 29 s each on 8 vCPUs (AMD EPYC, Intel Xeon).", "optB88-vdW single point of a molecule in the DFT code, with a search for lower electronic states, 2 runs (3 to 14 atoms): 25 to 32 s each on 8 vCPUs (AMD EPYC, Intel Xeon).", "HSE06-D3(BJ) single point of a molecule in the DFT code, with a search for lower electronic states, 2 runs (3 to 14 atoms): 18 to 41 s each on 8 vCPUs (AMD EPYC, Intel Xeon).", "ωB97M-V single point of a molecule in the DFT code, with a search for lower electronic states, 2 runs (3 to 14 atoms): 66 to 151 s each on 8 vCPUs (AMD EPYC, Intel Xeon)."]}